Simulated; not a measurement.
{"formula": "Bi2TeSe2", "space_group": "R-3m", "property": "point defect", "of": {"defect": "N on Se's site"}, "method": {"name": "r²SCAN+rVV10 supercell at one k-point, searched from several starting structures in PBEsol, corrected for its size, and set against HSE06's band edges", "program": "VASP 6.6.1, with our DFT code for the band edges and the permittivity, and pydefect 0.10.1 for the correction", "known_error": "Twenty-four acceptors' levels were 0.26 eV from measured ones on average, and mostly too deep; formation energies were 0.5 eV off for Schottky and Frenkel pairs, nearly all in halides, and a like calculation of neutral oxygen vacancies was 0.8 eV off."}, "notes": ["Charges from +3 to −1 were calculated, in a supercell of 50 atoms whose images lie 11.2 Å apart. There, at one mean-value k-point, away from Γ, VASP relaxed 17 defect structures with PBEsol, and then, with r²SCAN+rVV10, the best at each charge that the defect held. A relaxation stops, often at its first step in the second functional, once it is predicted to gain under 4 meV more in the first or 8 meV in the second, and that gain is counted. One that runs out of steps may have up to 50 meV left. The size correction (after Kumagai and Oba) uses a static permittivity of 16 to 104 by axis.", "N₂ is taken as no richer than at 1000 K and 1 bar, and all else is at 0 K.", "Only the nearest neighbours are listed, so longer bonds may be left out.", "The remaining notes are on the crystal's structure and ground state.", "The ground state's two gaps alone don't show whether spin–orbit coupling has inverted the bands.", "Without spin–orbit coupling, the gap in r²SCAN+rVV10 of a compound of Pb, Bi or Po can be far wider than the real one, as it is in PbTe and Bi₂Te₃.", "With spin–orbit coupling a gap in r²SCAN+rVV10 is usually too narrow, unless the bands are inverted, so it needn't be nearer the real one than the gap without."], "caution": "Some of these results are doubtful; see the notes after them.", "structure": {"cell": {"a": 4.236, "c": 29.873}, "sites": [["Bi", "6c", 0, 0, 0.4043], ["Te", "3a", 0, 0, 0], ["Se", "6c", 0, 0, 0.2122]], "relaxed_in": "r²SCAN+rVV10", "starting_structure": "a calculated one from the Materials Project"}, "values": {"host_band_gap_eV": 1.19, "stable_charges": [3, -1], "transition_levels": [{"charges": "+3/-1", "above_valence_band_eV": 0.18, "below_conduction_band_eV": 1.01}], "formation_energy_with_fermi_level_at_valence_band_top_eV": {"+3": 2.79, "+2": 3.36, "+1": 3.46, "-1": 3.53}, "formation_energy_with_fermi_level_in_mid_gap_eV": 2.93, "growth_for_these_energies": {"favours_the_defect": "most", "chemical_potentials_from_elements_at_0_K_eV": {"N": -1.03, "Se": -0.73}, "in_equilibrium_with": ["the phases into which the crystal would decompose, in its place", "elemental Bi", "N₂ gas at 1000 K and 1 bar", "solid Bi₂Te₂Se from the Materials Project"]}}, "ground_state": {"method": "r²SCAN+rVV10", "program": "our DFT code", "energy_above_hull_meV_per_atom": 41, "magnetic_order": "none"}, "notes_on_the_results": {"notes": ["Aligned by the mean electrostatic potential, HSE06's valence-band top lies 0.18 eV below r²SCAN+rVV10's, and its conduction-band bottom 0.03 eV above r²SCAN+rVV10's, whose gap is 0.98 eV with the supercell's settings. These values leave out spin–orbit coupling, which narrows the ground state's gap by 0.92 eV. Unless it is said below, a deep level stays put while those edges move, so its depth changes by that edge's shift.", "The level (+3/−1) takes more than one electron at once (negative U), and there the charge +2 lies 0.38 eV higher, +1 lies 0.29 eV higher and 0 lies 0.18 eV higher by a hydrogen-like estimate.", "At a charge of −1, it has 3 Bi at 2.25 Å, where Se had 3 Bi at 2.87 Å, and lies 0.7 Å off the site. At a charge of +3, it has 1 Se at 1.88 Å and 3 Bi at 2.31 to 2.97 Å, where Se had 3 Bi at 2.87 Å, and lies 0.5 Å off the site, and one Se atom has moved 2.5 Å towards the defect's site.", "At a charge of +1 it or the atoms near it can rearrange, but the best such structure that was found misses being stable by 0.29 eV where it comes nearest: it has 1 Se at 1.88 Å and 3 Bi at 2.22 to 2.94 Å, where Se had 3 Bi at 2.87 Å, and lies 1.0 Å off the site, and one Se atom has moved 3.0 Å towards the defect's site.", "These energies put the crystal 41 meV per atom above its competing phases of other formulas, so it is taken as level with them, which narrows the chemical potentials' range or fixes them.", "That near the valence-band top, and at so high a charge, (+3/−1) may not lie in the gap at all, given the error of the correction for the cell's size.", "The remaining notes are on the crystal's structure and ground state.", "Another structure of this formula, one from the Materials Project in space group R3m, lies 40 meV per atom below the crystal."]}, "run_times": {"this_property": ["Our DFT code, r²SCAN single point, 2 runs (5 atoms): 6 s (81 k-points) and 6 s (338 k-points) on 4 vCPUs (Intel Xeon).", "Our DFT code, r²SCAN single point with band energies, 4 runs (5 atoms): from 5 s (121 k-points, bands at 4 k-points) to 8 s (81 k-points, bands at 59 k-points) on 4 vCPUs, summing to 26 s.", "Our DFT code, HSE06 single point with band energies (5 atoms, 100 k-points, bands at 7 k-points): 65 s on 16 vCPUs (AMD EPYC).", "Our DFT code, r²SCAN DFPT Γ-point phonons, permittivity and Born charges with their ground state (5 atoms, 200 k-points, 1,350-point k-mesh for the density and further k-points of its own for the field's response): 44 s on 16 vCPUs (AMD EPYC).", "pydefect, finite-size charge corrections, 20 runs: 2 to 4 s each on 4 vCPUs, summing to 47 s.", "Its runs, timed or not, include those on the perfect crystal, and any on an element, but not those behind its hull of competing phases."]}}